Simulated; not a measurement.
{"formula": "Ti2NbBi", "space_group": "P4/mmm", "property": "surface energy and work function", "of": {"face": "(0 0 1)", "termination": "half a plane of Bi, with Ti at 1.63 Å beneath it as cut"}, "method": {"name": "r²SCAN on a slab", "program": "dft", "known_error": "In our r²SCAN tests, work functions were 0.2 eV too low on average and up to 0.7 (37 faces of 16 crystals), and five elements' mean surface energies within 21% of measurement; compounds' are untested."}, "notes": ["The surface stress is rough: in our test on one face of a metal, it went from 0.8 to 1.9 N/m with the mesh and the thickness.", "The cut leaves half of one plane on each side, and a face that ends in a whole plane can have very different values.", "The cut breaks 32.2 Ti–Bi (2.98 Å), 8.1 Nb–Bi (3.05 Å) and 8.1 Ti–Ti (3.25 Å) bonds per nm², for the two new faces together.", "The slab is bare and stoichiometric. A learned potential (PET-OMat) chose its cut and starting positions, from which r²SCAN relaxed it. A reconstruction may have been missed, and no other thickness was tried.", "The values leave out spin–orbit coupling."], "structure": {"cell": {"a": 3.524, "c": 6.101}, "sites": [["Ti", "2g", 0, 0, 0.2335], ["Nb", "1c", 0.5, 0.5, 0], ["Bi", "1d", 0.5, 0.5, 0.5]], "relaxed_in": "r²SCAN", "starting_structure": "a calculated one from the Open Quantum Materials Database", "slab": {"atoms": 24, "thickness_A": 18.3, "surface_cell": {"a": 4.98, "b": 4.98, "gamma": 90.0}}}, "values": {"surface_energy_J_per_m2": 1.01, "work_function_eV": 4.72, "tensile_surface_stress_averaged_over_directions_N_per_m": 4.2, "outer_atoms_move_out_from_slab_middle_A": {"Bi": -0.02}}, "ground_state": {"method": "r²SCAN", "program": "dft", "energy_above_hull_meV_per_atom": 19, "magnetic_order": "none"}, "notes_on_the_results": {"notes": ["Another cut of this face gives 1.16 J/m², as the mean of its two sides."]}, "run_times": {"this_property": ["The learned potential PET-OMat, first guess at the structure, which DFT may not use (4 atoms): 10 s on 4 vCPUs (AMD EPYC).", "The learned potential PET-OMat, screening and relaxations of candidate slabs, 3 runs (at most 112 atoms): from 20 s (1 face) to 95 s (14 faces) on 16 vCPUs (AMD EPYC), summing to 2.4 min.", "r²SCAN relaxation in a fixed cell (12 atoms, 121 k-points, cell with vacuum, 4 steps): 37 s on 4 vCPUs (Intel Xeon 6975P-C).", "r²SCAN relaxation in a fixed cell (24 atoms, 64 k-points, cell with vacuum, 5 steps): 25 s on 16 vCPUs (Intel Xeon).", "r²SCAN single point, 5 runs: from 7 s (4 atoms, 2,816 k-points) to 90 s (24 atoms, 121 k-points, cell with vacuum) on 4 vCPUs, summing to 3.2 min.", "r²SCAN relaxation in a fixed cell, 4 runs (cell with vacuum): from 24 s (16 atoms, 66 k-points, 6 steps) to 55 s (32 atoms, 36 k-points, 6 steps) on 16 vCPUs, summing to 2.5 min.", "r²SCAN single point, 5 runs: from 8 s (8 atoms, 1,368 k-points) to 2.0 min (32 atoms, 72 k-points, cell with vacuum) on 16 vCPUs, summing to 3.9 min.", "r²SCAN single point, 2 runs: 29 s (4 atoms, 2,736 k-points) and 54 s (8 atoms, 1,520 k-points) on 4 vCPUs (Intel Xeon).", "Together these used 2.8 vCPU-hours.", "These runs were for 6 cuts of its faces together."]}}